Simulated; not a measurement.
{"formula": "Sc2Rh6P", "space_group": "Fm-3m", "property": "relaxed structure and formation energy", "method": {"name": "r²SCAN", "program": "dft", "known_error": "On alloys and other crystals with few anions or none in our tests, it missed measured formation enthalpies by 0.05 eV per atom and volumes by 1.5% on average. Its competing phases and elements may have used any of our builds. Put on one zero, their energies agreed within 0.13 meV per atom in nine of ten, but about one magnetic run in fifty ended in another state."}, "notes": ["A learned potential took the relaxation's first steps, and DFT finished it. No distortion of lower symmetry was looked for, except any that an order of spins or orbitals brings, so the crystal may be unstable against one.", "The hull is built from a list of measured and predicted phases of these elements, in the same method. Most of those were relaxed by a learned potential and then loosely by DFT, which in a few left the potential's cell as it was.", "In our tests the cohesive energies of 22 transition metals missed by 0.4 eV per atom on average, and a compound carries its elements' errors in proportion.", "The states at the Fermi level are averaged over about 0.1 eV.", "The formation energy is relative to hcp Sc (ferromagnetic in r²SCAN, unlike the real metal; the moments lower that metal by about 40 meV per Sc atom), fcc Rh and black P (measured enthalpies usually start from red P or else from white P, which lies higher).", "Our list of phases has no other structure of this formula, so none was compared."], "values": {"formation_energy_eV_per_atom": -0.862, "energy_above_hull_meV_per_atom": 0, "cohesive_energy_eV_per_atom": 5.76, "band_gap_eV": 0.0, "states_at_fermi_level_per_eV_per_atom": 0.79, "unenhanced_sommerfeld_coefficient_mJ_per_K2_per_mol_of_atoms": 1.87, "density_g_per_cm3": 8.96, "volume_Å3_per_atom": 15.2, "magnetic_order": "none", "list_of_orders": [{"order": "parallel spins", "energy_meV_per_magnetic_atom": -0.6}, {"order": "no moments", "energy_meV_per_magnetic_atom": 0}], "dimensions_of_bonding": 3, "is_polar": false, "nearest_neighbours_Å": {"Rh–P": 2.18, "Sc–Rh": 2.89}, "neighbours": {"Sc": "12 Rh at 2.89 Å [cuboctahedron]", "Rh": "1 P at 2.18 Å, 8 Rh (4 at 2.70 and 4 at 3.09 Å) and 4 Sc at 2.89 Å", "P": "6 Rh at 2.18 Å [PRh₆ octahedron]"}, "lowest_mixture_of_other_formulas": [{"formula": "Sc4Rh12P", "space_group": "Im-3m", "share_of_atoms": 0.778, "formation_energy_eV_per_atom": -0.756, "structure_is_by_analogy": true}, {"formula": "Sc3Rh7P4", "space_group": "C2/m", "share_of_atoms": 0.183, "formation_energy_eV_per_atom": -1.153, "structure_is_from": "Alexandria"}, {"formula": "Rh2P", "space_group": "Fm-3m", "share_of_atoms": 0.039, "formation_energy_eV_per_atom": -0.844, "structure_is_from": "the Materials Project"}], "energy_above_that_mixture_meV_per_atom": -30}, "structure": {"cell": {"a": 8.179}, "sites": [["Sc", "8c", 0.25, 0.25, 0.25], ["Rh", "24e", 0.267, 0, 0], ["P", "4a", 0, 0, 0]], "relaxed_in": "r²SCAN", "before_relaxation": {"source": "a calculated one from the Alexandria database", "space_group": "Fm-3m", "cell": {"a": 8.246}, "sites": [["Sc", "8c", 0.25, 0.25, 0.25], ["Rh", "24e", 0.2668, 0, 0], ["P", "4a", 0, 0, 0]]}}, "notes_on_the_results": {"notes": ["The relaxed crystal is itself among the listed phases, one from Alexandria.", "This is the lowest state found from seven collinear starts. The list's distances and energies, per Rh, are from rougher runs with fewer k-points, on the structure relaxed from parallel spins. With the two compared states relaxed and with the full k-points, the lowest of them loses its moments."]}, "run_times": {"relaxation_and_ground_state": ["The learned potential PET-MAD, first guess at the structure, which DFT may not use (9 atoms): 16 s on 4 vCPUs (AMD EPYC).", "r²SCAN single point, 20 runs: from 5 s (9 atoms, 6×6×6 k-mesh, light settings) to 68 s (18 atoms, 108 k-points, spin-polarised, light settings) on 4 vCPUs (AMD EPYC), summing to 5.5 min.", "r²SCAN relaxation (9 atoms, 7×7×7 k-mesh, 4 steps): 11 s on 4 vCPUs (AMD EPYC).", "r²SCAN single point with band energies (9 atoms, 7×7×7 k-mesh, bands at 72 k-points): 12 s on 4 vCPUs (AMD EPYC).", "Together these used 24 vCPU-minutes."]}}